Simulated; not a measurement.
{"formula": "Ba2SiSe4", "space_group": "P2_1/m", "property": "lattice thermal conductivity", "of": {"temperature_K": 600}, "method": {"name": "the phonons' Boltzmann equation with three-phonon, four-phonon and isotope scattering, and wave-like tunnelling between branches, on forces from r²SCAN+rVV10", "program": "The DFT code, phono3py 4.13 and FourPhonon 1.3, with our own scripts for the force constants", "known_error": "In our test of r²SCAN near 300 K on 7 crystals with such strongly damped phonons, it was typically a factor of 1.4 from the measured value, and mostly too low."}, "notes": ["The crystal is taken as perfectly ordered, and any mixing of its elements on one kind of site, as in a solid solution, would usually lower the conductivity, and greatly if their masses differ widely.", "The conductivity is a mean over directions, for the perfect lattice as it is at 0 K, whether or not that survives to this temperature.", "The force constants were fitted to the forces in 100 randomly displaced supercells, with Born charges found by perturbation theory with r²SCAN.", "The strongest bonds set the cubic forces' share, which says little of a loosely held atom.", "The carriers' medians are weighted by the heat that each mode carries, and that of the free path needn't be the product of the other two. These medians follow whichever modes still carry the heat, so more scattering can raise them.", "Branches are counted from the lowest at each wavevector.", "The phonons' mesh has 567 wavevectors, and a listed mode's share of the heat is that of all its equivalent wavevectors together. The modes nearest Γ also stand for the longer waves that the mesh misses, so their shares, and those of the lowest frequencies, depend on the mesh. The four-phonon rates are sampled at random, so the lifetime and share of a mode that is scattered mostly that way can be far off.", "Tunnelling between branches is in the conductivity, and is left out of the shares of the heat and of the medians.", "The grains' walls are taken to scatter every phonon. The values by axis within one grain have the bulk crystal's tunnelling.", "An element's sites are numbered in the order in which the structure lists them.", "Wavevectors q are in the reciprocal axes of the conventional cell.", "The remaining notes are on the crystal's structure and ground state.", "The gap in r²SCAN+rVV10 is typically 20 to 30% too narrow, by our tests."], "caution": "Some of these results are doubtful; see the notes after them.", "values": {"conductivity_W_per_m_K": 0.48, "conductivity_by_axis_W_per_m_K": {"a": 0.45, "b": 0.49, "c": 0.52}, "principal_conductivities_W_per_m_K": [0.4, 0.49, 0.53], "isotopically_pure_conductivity_W_per_m_K": 0.48, "conductivity_in_100_nm_grains_W_per_m_K": 0.44, "conductivity_by_axis_within_one_100_nm_grain_W_per_m_K": {"a": 0.41, "b": 0.47, "c": 0.46}, "frequency_below_which_heat_is_carried_in_100_nm_grains_cm-1": {"50%": 32, "90%": 116}, "percent_of_heat_by_the_lowest_three_branches_in_100_nm_grains": 72, "lattice_thermal_diffusivity_mm2_per_s": 0.35, "isochoric_heat_capacity_MJ_per_m3_K": 1.36, "heat_carriers": {"median_free_path_nm": 6.9, "median_speed_km_per_s": 1.7, "median_lifetime_ps": 3.5, "percent_of_heat_capacity_that_carries_half_the_heat": 0.79}, "frequency_below_which_heat_is_carried_cm-1": {"50%": 29, "90%": 109}, "percent_of_heat_by_frequency_cm-1": {"0 to 20": 30, "20 to 40": 41, "40 to 60": 10, "60 to 80": 4, "80 to 100": 3, "100 to 120": 5, "120 to 140": 3, "over 140": 5}, "percent_of_heat_by_branch": {"1": 28, "2": 24, "3": 23, "4": 2, "5": 1, "6": 1, "7 to 42": 21}, "modes_that_carry_the_most_heat": [{"branch": 3, "at": "q = (1/9, 0, 0)", "equivalent_wavevectors": 2, "frequency_cm-1": 16, "speed_km_per_s": 3.2, "lifetime_ps": 17, "percent_of_heat": 3.4}, {"branch": 2, "at": "q = (0, 0, 1/7)", "equivalent_wavevectors": 2, "frequency_cm-1": 12, "speed_km_per_s": 2.8, "lifetime_ps": 17, "percent_of_heat": 2.5}, {"branch": 3, "at": "q = (1/9, 0, −1/7)", "equivalent_wavevectors": 2, "frequency_cm-1": 26, "speed_km_per_s": 3.9, "lifetime_ps": 7.9, "percent_of_heat": 2.4}, {"branch": 3, "at": "q = (0, 0, 1/7)", "equivalent_wavevectors": 2, "frequency_cm-1": 19, "speed_km_per_s": 3.4, "lifetime_ps": 10, "percent_of_heat": 2.2}, {"branch": 1, "at": "q = (1/9, 0, −1/7)", "equivalent_wavevectors": 2, "frequency_cm-1": 10, "speed_km_per_s": 1.8, "lifetime_ps": 31, "percent_of_heat": 1.9}, {"branch": 3, "at": "q = (1/9, 1/9, −1/7)", "equivalent_wavevectors": 4, "frequency_cm-1": 29, "speed_km_per_s": 3.4, "lifetime_ps": 4.2, "percent_of_heat": 1.6}, {"branch": 1, "at": "q = (0, 1/9, 1/7)", "equivalent_wavevectors": 4, "frequency_cm-1": 14, "speed_km_per_s": 2.2, "lifetime_ps": 9.9, "percent_of_heat": 1.6}, {"branch": 2, "at": "q = (0, 1/9, 0)", "equivalent_wavevectors": 2, "frequency_cm-1": 11, "speed_km_per_s": 2.0, "lifetime_ps": 19, "percent_of_heat": 1.5}], "heat_capacity_weighted_anharmonic_linewidth_percent_of_frequency": 7.1, "that_linewidth_without_four_phonon_scattering_percent": 3.9, "cubic_forces_at_classical_thermal_displacements_percent_of_harmonic": 27, "four_phonon_percent_of_heat_carrying_phonons_scattering": 22, "tunnelling_percent_of_conductivity": 31}, "structure": {"cell": {"a": 6.878, "b": 7.03, "c": 9.194, "beta": 109.24}, "sites": [["Ba", "2e", 0.2088, 0.25, 0.0415], ["Ba", "2e", 0.2956, 0.25, 0.5813], ["Si", "2e", 0.8007, 0.25, 0.2148], ["Se", "2e", 0.589, 0.25, 0.3595], ["Se", "2e", 0.6444, 0.25, 0.9534], ["Se", "4f", 0.0112, 0.5052, 0.277]], "relaxed_in": "r²SCAN+rVV10", "starting_structure": "a calculated one from the Materials Project"}, "ground_state": {"method": "r²SCAN+rVV10", "program": "dft", "energy_above_hull_meV_per_atom": 0, "magnetic_order": "none"}, "notes_on_the_results": {"notes": ["The direction of the lowest principal value lies 19° from the normal to b and c.", "The conductivity would be 29% higher without four-phonon scattering, and unchanged in the relaxation-time approximation.", "Our own correction for the longest sound waves, which phono3py's mesh samples poorly, gives 10% of the conductivity.", "Tunnelling isn't calculated again for the mean values without four-phonon scattering, with one isotope of each element and in grains, but is held at 0.15 W/(m K).", "By the fitted force constants, the lowest optical mode at Γ is 43 cm⁻¹, with 69% of its kinetic energy on Se (33% on Se2 and 21% on Se3) and 30% on Ba (23% on Ba2); and the lowest mode of the waves that double the cell, at q = (1/2, 0, 1/2), is 24 cm⁻¹, with 51% of its kinetic energy on Se (24% on Se3 and 14% on Se2) and 44% on Ba (29% on Ba2 and 15% on Ba1). Under 40 cm⁻¹ the fit can be off by tens of cm⁻¹, and can hide a weak instability.", "At 600 K its phonons are strongly damped. Heat then also shifts their frequencies, which is left out, and can change the value by a third or more.", "A separate calculation of its harmonic spectrum, by frozen waves, found no imaginary mode at its own wavevectors.", "The remaining notes are on the crystal's structure and ground state.", "Learned potentials relaxed some other structures of this formula and put them higher, and DFT didn't calculate them, so one may still be lower."]}, "run_times": {"this_property": ["Drawing of randomly displaced supercells: 2 s on 4 vCPUs (AMD EPYC).", "r²SCAN+rVV10 single point, 104 runs: from 9 s (42 atoms, 2×2×2 k-mesh) to 55 s (70 atoms, 12 k-points) on 16 vCPUs (AMD EPYC), summing to 36 min.", "r²SCAN DFPT permittivity and Born charges with their ground state (14 atoms, 36 k-points, 96-point k-mesh for the density and further k-points of its own for the field's response): 99 s on 16 vCPUs (AMD EPYC).", "phono3py and FourPhonon, phonon Boltzmann transport with three-phonon scattering and randomly sampled four-phonon processes, after a fit of force constants to given forces (14 atoms, 567 three-phonon q-points): 4.8 min on 16 vCPUs (AMD EPYC).", "Together these used 11 vCPU-hours."]}}